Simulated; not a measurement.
{"material": "amorphous SiO₂/largely crystalline HfO₂ with an oxide layer of 50% Be and 50% Ra", "family": "dipole layers between amorphous silica and largely crystalline hafnia", "design": {"dopant": "Ra", "codopant": "Be", "share": 50}, "added_cations_1e14_per_cm2": {"Be": 3.63, "Ra": 3.63}, "method": "Learned potentials made this structure. NEP89 quenched the two films, and PET-MAD relaxed them, and then, with every mass set to 25 u, melted the middle of the stack at 5000 K, held it at 3200 K for 4.5 ps, cooled it to 1400 K in 9 ps and then to 100 K, and relaxed it. r²SCAN at 500 eV (PAW, Γ point, dipole correction) then relaxed it for up to 12 steps, towards 0.12 eV/Å. Atoms tagged 0 stayed where the potentials put them, and those tagged 2 moved as one body. The undoped stacks' and crystalline oxides' values were calculated beforehand in the DFT code, with the same PAW files. A threshold shift is the vacuum step of a blank, which is the same stack with a layer of HfO₂, less this stack's.", "check_against_measurements": "This method missed its check: for six elements, differences between mean shifts were 0.32 V off, where 0.25 was allowed and predicting no change gives 0.44. That supports a large change's direction, and not its size. The other quantities are unchecked. No measured shift was compared for Be. No measured shift was compared for Ra.", "limits": "There is no silicon channel, gate metal or fixed charge, and the layer was put at the interface by hand. The potentials have no explicit long-range electrostatics. PET-MAD's energies favour large dipoles more than r²SCAN's do, so it probably exaggerates differences between layers. The slab's free faces can set its gap. The melt's height is fixed by an assumed volume for each oxide, which the added thickness mostly repeats.", "note": "This is one small glass. Its step scatters from glass to glass by 0.6 to 1.2 V, depending on the layer, so only the mean of many is a prediction. A state's shares are as the DFT code divides it among the atoms, and another division would give other shares.", "zero_of_the_shifts": "The blank only adds HfO₂ to HfO₂, which should shift nothing, yet its vacuum step lies 0.26 ± 0.05 V from that of the stack with no layer, for an unknown cause. So the zero of these shifts is unsure by about that much, and those from the blank were mostly more negative than the measured ones.", "threshold_shift_of_all_cells_V": {"mean": -0.628, "standard_error": 0.077, "cells": 128, "mean_from_the_stack_with_no_layer": -0.363}, "r2SCAN": {"vacuum_step_hafnia_less_silica_eV": -0.132, "slab_gap_eV": 3.951, "highest_filled_state_shares": {"Si": 0.0, "O": 0.95, "Hf": 0.05, "Ra": 0.0, "Be": 0.0}, "lowest_empty_state_shares": {"Si": 0.22, "O": 0.69, "Hf": 0.02, "Ra": 0.07, "Be": 0.01}, "threshold_shift_V": -1.396, "largest_force_left_eV_per_angstrom": 0.238, "dopants": {"Be": {"effective_coordination_number": 3.23, "oxygen_bond_angstrom": 1.571, "share_of_its_oxygens_on_Si": 0.46, "share_of_its_oxygens_on_Hf": 0.54}, "Ra": {"effective_coordination_number": 4.96, "oxygen_bond_angstrom": 2.769, "share_of_its_oxygens_on_Si": 0.44, "share_of_its_oxygens_on_Hf": 0.78}}, "Si_O_Si_bridges": 41, "oxygens_on_one_Si": 14, "O_O_bonds": 0}, "structure_from_the_learned_potentials": {"cell_angstrom": [10.5, 10.5, 29.0], "elements": "Si O O O O O O O O O Si O Si O O Si Si Si O O O O Si O O O O O Si O O Si O O O Si Si O O O O O O O O Si O Si O O Si Si Si O Si Si Si Si O O Si O O Si O O O Si O O Si O O O Hf Hf Hf O O Hf Hf O O O O Hf O O O Hf O O Hf O O O Hf O O Hf Hf Hf O Hf O O O O Hf O Hf O O O Hf Hf O O O O Hf O Hf O Hf O O O O Hf O O O O O O O Hf O O O O Hf Hf O O Ra O Be Ra O O Ra O Be Be O Be Ra O", "tags": "1011111110001011000010010010010011111100010010001011111110001100110001112112111111112222111212121212212112212222211121222121221212221121112112221111111111111111", "positions_angstrom": [[8.46, 5.417, 10.988], [1.604, 3.578, 8.691], [9.106, 1.661, 9.62], [3.29, 3.334, 10.92], [9.998, 5.292, 10.475], [7.917, 9.878, 10.075], [9.685, 1.133, 12.23], [7.604, 4.044, 10.992], [5.299, 9.579, 10.685], [5.848, 6.997, 9.053], [1.526, 3.075, 7.158], [8.261, 9.441, 5.426], [10.231, 1.365, 10.743], [1.726, 1.472, 7.092], [9.223, 8.349, 13.547], [2.551, 8.001, 16.557], [8.939, 3.014, 6.072], [4.393, 4.19, 7.1], [9.164, 0.213, 7.549], [5.529, 4.785, 6.041], [2.7, 9.806, 10.226], [5.599, 0.946, 6.255], [9.341, 0.075, 5.932], [2.196, 1.475, 15.506], [7.541, 5.536, 7.611], [2.897, 3.779, 6.494], [6.578, 1.44, 11.243], [0.413, 10.182, 5.67], [8.28, 0.438, 8.87], [0.803, 7.765, 9.831], [4.138, 5.215, 8.332], [7.196, 8.347, 6.058], [1.896, 5.319, 10.549], [8.518, 6.019, 12.514], [8.732, 0.441, 14.464], [1.328, 2.849, 15.442], [1.296, 9.318, 9.534], [7.671, 2.632, 13.306], [1.435, 9.415, 7.91], [3.192, 10.084, 6.022], [8.231, 4.339, 5.369], [0.96, 3.401, 13.948], [5.116, 2.912, 7.795], [6.744, 0.899, 8.585], [8.062, 6.638, 9.992], [7.1, 5.345, 6.051], [7.702, 2.66, 7.096], [7.386, 6.855, 8.554], [3.621, 7.708, 9.46], [7.171, 6.848, 5.371], [1.839, 3.673, 10.262], [4.481, 6.327, 9.438], [4.15, 4.395, 11.81], [0.813, 2.578, 10.868], [4.124, 9.283, 9.618], [9.73, 6.879, 13.22], [6.72, 10.285, 11.161], [1.708, 10.411, 6.654], [7.702, 8.119, 7.588], [9.097, 1.572, 5.281], [6.856, 2.891, 11.959], [0.582, 6.911, 12.241], [4.488, 10.1, 8.251], [6.295, 1.896, 7.393], [0.315, 10.392, 10.252], [2.396, 9.464, 15.906], [5.653, 8.899, 6.076], [4.717, 10.113, 6.642], [10.487, 3.394, 6.583], [5.436, 3.596, 12.388], [0.693, 6.389, 10.685], [4.656, 5.656, 10.907], [4.739, 5.955, 23.719], [9.325, 4.884, 18.836], [5.374, 5.978, 17.989], [6.178, 9.458, 22.192], [0.043, 2.335, 18.375], [8.89, 9.619, 19.872], [1.483, 7.868, 17.809], [7.717, 0.789, 19.532], [2.522, 7.689, 19.651], [6.682, 0.306, 17.673], [5.806, 5.984, 16.045], [6.691, 5.999, 19.956], [2.298, 5.957, 23.668], [0.928, 2.457, 22.187], [9.99, 9.457, 23.719], [5.063, 0.708, 21.901], [3.859, 6.21, 19.656], [8.207, 10.263, 16.242], [6.351, 9.566, 20.007], [10.312, 7.707, 21.904], [5.145, 9.49, 18.266], [5.064, 7.706, 21.906], [7.148, 8.978, 15.167], [10.314, 4.208, 21.903], [10.338, 9.338, 18.418], [2.298, 2.457, 23.66], [3.721, 9.394, 19.701], [8.844, 4.206, 23.296], [6.181, 2.457, 22.197], [7.65, 4.084, 19.609], [9.99, 5.956, 23.719], [7.716, 7.895, 19.657], [9.313, 7.56, 18.565], [5.063, 4.206, 21.905], [2.339, 0.705, 21.705], [1.17, 6.062, 20.051], [0.929, 5.958, 22.193], [2.298, 9.461, 23.666], [3.591, 4.204, 23.293], [7.548, 2.46, 23.675], [7.591, 4.202, 21.712], [6.47, 2.394, 20.047], [2.897, 4.277, 19.531], [1.806, 5.25, 14.313], [7.591, 0.712, 21.712], [2.512, 6.931, 15.333], [7.59, 7.707, 21.711], [4.738, 9.456, 23.716], [3.592, 0.705, 23.291], [8.936, 2.445, 19.589], [6.178, 5.956, 22.195], [9.216, 0.656, 17.923], [3.592, 7.705, 23.294], [7.548, 9.46, 23.666], [3.84, 0.436, 17.593], [2.341, 4.208, 21.706], [1.166, 9.375, 20.034], [8.843, 7.706, 23.295], [9.992, 2.455, 23.716], [10.312, 0.706, 21.901], [1.214, 4.117, 18.459], [1.316, 0.613, 17.957], [4.739, 2.454, 23.719], [4.004, 4.53, 17.876], [0.014, 2.766, 16.376], [2.641, 0.752, 19.58], [7.548, 5.958, 23.668], [1.1, 2.118, 20.084], [3.642, 2.442, 19.565], [2.341, 7.706, 21.71], [0.928, 9.457, 22.191], [8.844, 0.706, 23.295], [10.38, 6.064, 14.461], [7.013, 9.649, 12.593], [0.841, 10.094, 13.808], [2.346, 4.111, 15.824], [0.282, 5.188, 19.11], [4.964, 2.795, 16.393], [3.991, 7.88, 17.383], [9.758, 9.113, 16.442], [5.28, 7.451, 14.126], [3.373, 5.071, 13.072], [7.962, 9.369, 13.781], [2.456, 0.382, 16.699], [6.471, 7.871, 18.053], [8.686, 1.512, 13.34], [8.648, 6.036, 16.497], [6.715, 4.38, 17.883]]}, "structure_after_r2SCAN": {"cell_angstrom": [10.5, 10.5, 29.0], "elements": "Si O O O O O O O O O Si O Si O O Si Si Si O O O O Si O O O O O Si O O Si O O O Si Si O O O O O O O O Si O Si O O Si Si Si O Si Si Si Si O O Si O O Si O O O Si O O Si O O O Hf Hf Hf O O Hf Hf O O O O Hf O O O Hf O O Hf O O O Hf O O Hf Hf Hf O Hf O O O O Hf O Hf O O O Hf Hf O O O O Hf O Hf O Hf O O O O Hf O O O O O O O Hf O O O O Hf Hf O O Ra O Be Ra O O Ra O Be Be O Be Ra O", "tags": "1011111110001011000010010010010011111100010010001011111110001100110001112112111111112222111212121212212112212222211121222121221212221121112112221111111111111111", "positions_angstrom": [[8.555, 5.417, 10.975], [1.604, 3.578, 8.691], [9.112, 1.65, 9.622], [3.314, 3.284, 10.903], [10.078, 5.31, 10.41], [7.94, 9.839, 10.032], [9.678, 1.132, 12.242], [7.736, 4.021, 11.03], [5.34, 9.61, 10.677], [5.848, 6.997, 9.053], [1.526, 3.075, 7.158], [8.261, 9.441, 5.426], [10.231, 1.36, 10.765], [1.726, 1.472, 7.092], [9.475, 8.424, 13.347], [2.884, 7.955, 16.369], [8.939, 3.014, 6.072], [4.393, 4.19, 7.1], [9.164, 0.213, 7.549], [5.529, 4.785, 6.041], [2.73, 9.828, 10.204], [5.599, 0.946, 6.255], [9.341, 0.075, 5.932], [2.681, 1.644, 15.858], [7.541, 5.536, 7.611], [2.897, 3.779, 6.494], [6.696, 1.401, 11.264], [0.413, 10.182, 5.67], [8.28, 0.438, 8.87], [0.847, 7.778, 9.804], [4.138, 5.215, 8.332], [7.196, 8.347, 6.058], [1.983, 5.309, 10.474], [8.652, 6.067, 12.471], [8.83, 0.481, 14.605], [1.62, 2.871, 15.656], [1.317, 9.339, 9.539], [7.73, 2.614, 13.352], [1.435, 9.415, 7.91], [3.192, 10.084, 6.022], [8.231, 4.339, 5.369], [1.316, 3.229, 14.079], [5.116, 2.912, 7.795], [6.744, 0.899, 8.585], [8.088, 6.609, 9.968], [7.1, 5.345, 6.051], [7.702, 2.66, 7.096], [7.386, 6.855, 8.554], [3.651, 7.702, 9.517], [7.171, 6.848, 5.371], [1.867, 3.654, 10.26], [4.492, 6.307, 9.461], [4.208, 4.326, 11.795], [0.81, 2.589, 10.869], [4.157, 9.285, 9.637], [9.901, 6.91, 13.152], [6.788, 10.247, 11.168], [1.708, 10.411, 6.654], [7.702, 8.119, 7.588], [9.097, 1.572, 5.281], [6.96, 2.859, 11.974], [0.754, 6.848, 12.193], [4.488, 10.1, 8.251], [6.295, 1.896, 7.393], [0.34, 10.412, 10.243], [2.683, 9.459, 15.818], [5.653, 8.899, 6.076], [4.717, 10.113, 6.642], [10.487, 3.394, 6.583], [5.512, 3.527, 12.308], [0.789, 6.386, 10.635], [4.715, 5.588, 10.887], [5.104, 5.47, 23.701], [9.712, 4.42, 18.89], [5.777, 5.385, 17.938], [6.543, 8.973, 22.174], [0.367, 1.872, 18.406], [9.235, 9.124, 19.821], [1.944, 7.651, 17.699], [8.057, 0.299, 19.526], [2.8, 7.259, 19.615], [7.009, -0.146, 17.64], [6.129, 5.415, 16.022], [7.05, 5.493, 19.947], [2.662, 5.472, 23.649], [1.292, 1.972, 22.169], [10.355, 8.971, 23.7], [5.428, 0.222, 21.883], [4.195, 5.84, 19.426], [8.514, 9.89, 16.191], [6.705, 9.078, 19.982], [10.677, 7.222, 21.886], [5.466, 9.053, 18.2], [5.429, 7.221, 21.887], [7.464, 8.656, 15.054], [10.678, 3.722, 21.885], [10.664, 8.904, 18.318], [2.662, 1.972, 23.642], [4.05, 8.894, 19.631], [9.208, 3.72, 23.278], [6.546, 1.971, 22.179], [8.038, 3.592, 19.619], [10.355, 5.471, 23.7], [8.05, 7.413, 19.588], [9.599, 7.158, 18.362], [5.428, 3.72, 21.886], [2.704, 0.219, 21.687], [1.524, 5.613, 20.018], [1.294, 5.472, 22.174], [2.662, 8.975, 23.647], [3.956, 3.719, 23.275], [7.913, 1.974, 23.656], [7.956, 3.717, 21.694], [6.831, 1.911, 20.046], [3.317, 3.825, 19.502], [1.886, 5.228, 14.3], [7.956, 0.227, 21.694], [2.705, 6.946, 15.098], [7.955, 7.221, 21.693], [5.103, 8.971, 23.698], [3.956, 0.22, 23.272], [9.291, 1.954, 19.646], [6.542, 5.47, 22.176], [9.524, 0.222, 17.931], [3.957, 7.22, 23.276], [7.913, 8.975, 23.647], [4.185, 0.108, 17.676], [2.706, 3.723, 21.688], [1.472, 8.907, 20.001], [9.208, 7.221, 23.276], [10.356, 1.97, 23.698], [10.677, 0.221, 21.882], [1.61, 3.59, 18.535], [1.648, 0.245, 17.95], [5.104, 1.969, 23.701], [4.419, 3.913, 17.851], [0.246, 2.512, 16.444], [2.997, 0.312, 19.577], [7.913, 5.472, 23.649], [1.415, 1.597, 20.099], [3.977, 1.993, 19.734], [2.706, 7.221, 21.692], [1.293, 8.972, 22.173], [9.209, 0.221, 23.277], [10.486, 6.044, 14.382], [7.108, 9.585, 12.574], [0.969, 10.293, 13.988], [2.17, 4.383, 16.031], [0.673, 4.678, 19.126], [5.489, 2.209, 16.333], [4.427, 7.786, 16.913], [10.197, 8.912, 16.282], [5.478, 7.034, 14.251], [3.473, 4.981, 13.068], [8.081, 9.121, 13.667], [2.817, 0.256, 16.758], [6.731, 7.352, 18.058], [8.727, 1.458, 13.413], [8.983, 5.336, 16.439], [7.143, 3.839, 17.87]]}, "run_times": ["melt and quench of 2 cells with the learned potential PET-MAD, 64 runs (160 atoms): 2,158 to 6,108 s each on 4 vCPUs (AMD EPYC, Intel Xeon).", "r²SCAN relaxation, 128 runs (160 atoms): 242 to 1,417 s each on 16 vCPUs (AMD EPYC, Intel Xeon).", "HSE06 single point, 4 runs (160 atoms): 644 to 973 s each on 16 vCPUs (AMD EPYC, Intel Xeon)."]}